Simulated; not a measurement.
{"formula": "BeP2N4", "space_group": "R-3", "property": "Bader charges", "method": {"name": "r²SCAN, with Bader's analysis of the density", "program": "our DFT code", "known_error": "In our tests on over 100 crystals, our DFT code's and VASP's mean charges of an element differed by 0.01 e in the median, and by about 0.3 e at most, in perchlorates, where our DFT code's match a calculation with all the electrons."}, "notes": ["A Bader charge is not an oxidation state: in a salt it's usually smaller, and in an alloy it also counts how the atoms share the space.", "Our own script averages the atoms' charges, and gives any maximum of the density on a bond between two like atoms of a non-metal or metalloid to those atoms.", "The remaining notes are on the crystal's structure and ground state.", "The gap in r²SCAN is typically 20 to 30% too narrow, by our tests."], "structure": {"cell": {"a": 12.703, "c": 8.348}, "sites": [["Be", "18f", 0.018, 0.2116, 0.2498], ["P", "18f", 0.0133, 0.2094, 0.9172], ["P", "18f", 0.0184, 0.2127, 0.5828], ["N", "18f", 0.0009, 0.6631, 0.7507], ["N", "18f", 0.0803, 0.2042, 0.7515], ["N", "18f", 0.0893, 0.2114, 0.0748], ["N", "18f", 0.0943, 0.2125, 0.4253]], "relaxed_in": "r²SCAN", "starting_structure": "a calculated one from the Materials Project"}, "values": {"mean_charges_e": {"Be": 1.74, "P": 3.65, "N": -2.26}, "mean_basin_volumes_Å3": {"Be": 1.5, "P": 3.3, "N": 14.2}}, "ground_state": {"method": "r²SCAN", "program": "our DFT code", "energy_above_hull_meV_per_atom": 0, "magnetic_order": "none"}, "run_times": {"this_property": ["Our DFT code, r²SCAN single point with Bader charges (42 atoms, 5×5×5 k-mesh): 24 s on 16 vCPUs (AMD EPYC)."]}}